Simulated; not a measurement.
{"title": "the dangling bond of (*Si)₃Si• taking Cl from HCl, on Si(111), with one F on each top Si atom", "sort": "a dangling bond's halogenation", "process": "chemical etching, by neutral molecules or atoms in a vacuum, with no ions, light or solvent", "equation": "(*Si)₃Si• + HCl(g) → (*Si)₃SiCl + H(g)", "notation": "A star marks an atom that is bound to the rest of the solid, a dot a dangling bond, and (g) one molecule or atom in the gas.", "surface": "Si(111), with one F on each top Si atom. On the reacting Si atom, F was taken off, which leaves a dangling bond.", "molecules": ["HCl, hydrogen chloride"], "series": [{"series": "A dangling bond takes a halogen from a molecule (the surface: Si(111), with one F on each top Si atom; the site: 1; the atom's end groups: none; the atom's bonds to the solid: 3)", "what_changes": "the etchant", "here": "HCl"}, {"series": "A dangling bond takes a halogen from a molecule (the etchant: HCl; the atom's end groups: none; the atom's bonds to the solid: 3)", "what_changes": "the surface and its site", "here": "Si(111), with one F on each top Si atom; site 1; (*Si)₃Si"}], "method": {"slab": "The slab was cut from the bulk crystal, with 3 bilayers and an H-capped back. The lowest bilayer and its H are held. For this record DFT relaxed all but the 27 held atoms of the slab's 71 (Si₅₄H₉F₈), in a periodic cell of 11.53 by 11.53 Å at 120° (1.15 nm²) that is 27.5 Å high.", "dft": "Plane-wave PAW DFT, with a cutoff of 570 eV (around which the plane waves fade out), a 2×2 mesh of k-points shifted from Γ by 0.5 and 0.5 of a step, Gaussian smearing of 0.01 eV and a dipole correction. Each gas is one molecule in a box, at the same cutoff. Structures were converged on r²SCAN+rVV10's own forces, to 0.03 eV/Å unless a doubt says otherwise, by our optimiser, in which a learned potential only chooses the next point. Each energy is then a single point with a search for lower electronic states, magnetic ones included. The values in HSE06-D3(BJ), rev-vdW-DF2 and RPBE are such single points on r²SCAN+rVV10's structures, and not those methods' own minima or saddles. RPBE has no dispersion term, so can put a state that dispersion binds, as it does a large adsorbed molecule, far too high.", "search": "Paths were searched with the potential PET-MAD (PET-MAD-S 1.6, learned from r²SCAN without spin), with D3(BJ) added. From 1 choice of reacting atoms it relaxed 106 poses with the bonds half made, tried to climb from 12 of them to saddles, and drove the bonds from 10 other starts, and found 10 paths, repeats included. One of the lowest paths was then tried in DFT. Each saddle has a negative curvature in DFT, and was followed down on both sides. A lower path, or another reaction altogether, may exist. Any barrier between the gas and the path's start wasn't searched for in DFT. Beside those counts, a second search from 30 new starts, with another learned potential, offered DFT one further path. The path that is given came from it. The lowest product was also sought by a second search, from new starts.", "clusters": "A value “on a cluster” is the slab's in HSE06-D3(BJ), plus the named method's less HSE06-D3(BJ)'s on H10ClSi4, which is cut from each structure around the reacting atoms, with H on its 9 cut bonds. A gas is its own cluster. Those runs are the DFT code's, all-electron and scalar-relativistic, with the functionals in x2c-TZVPPall with added diffuse functions, and with no counterpoise correction. CCSD(T) is on restricted Hartree–Fock orbitals, with a frozen core and frozen natural orbitals, in x2c-TZVPPall, and MP2 adds the step to x2c-QZVPPall with diffuse functions, without extrapolating. Whatever the cluster leaves out, such as most of a molecule's binding by dispersion, stays the hybrid's. As a test of the cut, the change from r²SCAN+rVV10 to HSE06-D3(BJ) in the barrier differs by 0.06 eV between cluster and slab, or 8% of that value.", "zero_point_terms": "They are harmonic, from the vibrations of 6 atoms at and around the reacting bonds, with all the others held.", "warnings": "The optimiser's points go through the program's interface for dynamics, which can warn of a trajectory's energy whenever the search jumps to an unrelated structure. A real change of electronic state at a given structure shows against its single point, and is then listed as a doubt."}, "known_errors": ["For five abstractions of H from silanes and germane by H or Br atoms in the gas, whose measured activation energies are 0.03 to 0.22 eV, r²SCAN+rVV10 and HSE06-D3(BJ) gave no barrier, and CCSD(T) on r²SCAN+rVV10's paths was 67% too low, so all missed our mark.", "In a random 44 steps with a whole barrier, a harder search from another seed moved that by a mean 0.04 eV (3%), and lowered no highest saddle by over 0.05 eV, but in two it found only a barrier 0.3 or 0.5 eV (5 or 48%) higher. Of eight with a partial or stray path, it lowered one by 1.05 eV (75% of those barriers' mean). Of 11 with no barrier, it gave a saddle in one. ", "Energies are electronic ones, extrapolated to no smearing, with no zero-point, thermal or entropy terms and no spin–orbit coupling. They hold for this slab and coverage, and the slab's size wasn't varied for this case."], "doubts": ["Semilocal DFT spreads an unpaired electron too widely, which usually lowers a radical's barriers, and can remove them.", "The full, ordered layer is an idealised ending."], "reacting_bonds": {"mechanism_searched": "The reacting Si atom takes Cl from the molecule, whose rest leaves as a radical. Its taking H instead wasn't searched, and may be easier.", "site_and_mechanism": "directly", "bonds_to_form": ["Si46–Cl72"], "bonds_to_break": ["Cl72–H73"]}, "outcome": "One saddle was found on the path.", "values": [{"quantity": "barrier", "definition": "The energy of the saddle less that of the path's start.", "eV": {"r²SCAN+rVV10": 0.79, "CCSD(T) on a cluster": 1.1, "HSE06-D3(BJ)": 0.95, "rev-vdW-DF2": 0.82, "RPBE": 0.91, "ωB97M-V on a cluster": 1.08}, "agreement": "The slab's 3 methods with dispersion span 0.16 eV, or 20% of r²SCAN+rVV10's value.", "zero_point_term_to_add_eV": {"r²SCAN+rVV10": -0.15}}, {"quantity": "saddle's energy from the gas", "definition": "The energy of the saddle less that of the reactants apart. It's negative where the saddle lies below the gas's level.", "eV": {"r²SCAN+rVV10": 0.56, "CCSD(T) on a cluster": 0.88, "HSE06-D3(BJ)": 0.68, "rev-vdW-DF2": 0.57, "RPBE": 0.93, "ωB97M-V on a cluster": 0.83}, "agreement": "The slab's 3 methods with dispersion agree on the sign, and span 0.12 eV, or 21% of r²SCAN+rVV10's value. RPBE, without dispersion, has the same sign as r²SCAN+rVV10.", "zero_point_term_to_add_eV": {"r²SCAN+rVV10": -0.12}}, {"quantity": "reverse barrier", "definition": "The energy of the saddle less that of the path's end.", "eV": {"r²SCAN+rVV10": 0.2, "CCSD(T) on a cluster": 0.49, "HSE06-D3(BJ)": 0.34, "rev-vdW-DF2": 0.11, "RPBE": 0.22, "ωB97M-V on a cluster": 0.49}, "agreement": "The slab's 3 methods with dispersion span 0.23 eV, or 115% of r²SCAN+rVV10's value.", "zero_point_term_to_add_eV": {"r²SCAN+rVV10": 0.01}}, {"quantity": "adsorption energy", "definition": "The energy of the path's start less that of the reactants apart. It's negative where the gas binds, before it reacts. Only places near the reacting sites were searched.", "eV": {"r²SCAN+rVV10": -0.24, "CCSD(T) on a cluster": -0.22, "HSE06-D3(BJ)": -0.27, "rev-vdW-DF2": -0.24, "RPBE": 0.01, "ωB97M-V on a cluster": -0.25}, "agreement": "The slab's 3 methods with dispersion agree on the sign, and span 0.03 eV, or 13% of r²SCAN+rVV10's value.", "zero_point_term_to_add_eV": {"r²SCAN+rVV10": 0.03}}, {"quantity": "reaction energy", "definition": "The energy of the products apart less that of the reactants apart. It's negative where the step releases energy. The surface after was relaxed from this path's end, and may not be in its lowest form.", "eV": {"r²SCAN+rVV10": 0.38, "CCSD(T) on a cluster": 0.39, "HSE06-D3(BJ)": 0.35, "rev-vdW-DF2": 0.49, "RPBE": 0.68, "ωB97M-V on a cluster": 0.31}, "agreement": "The slab's 3 methods with dispersion agree on the sign, and span 0.14 eV, or 37% of r²SCAN+rVV10's value. RPBE, without dispersion, has the same sign as r²SCAN+rVV10.", "zero_point_term_to_add_eV": {"r²SCAN+rVV10": -0.14}}, {"quantity": "reaction energy before anything leaves", "definition": "The energy of the path's end less that of the reactants apart.", "eV": {"r²SCAN+rVV10": 0.35, "CCSD(T) on a cluster": 0.38, "HSE06-D3(BJ)": 0.34, "rev-vdW-DF2": 0.46, "RPBE": 0.7, "ωB97M-V on a cluster": 0.34}, "agreement": "The slab's 3 methods with dispersion agree on the sign, and span 0.12 eV, or 34% of r²SCAN+rVV10's value. RPBE, without dispersion, has the same sign as r²SCAN+rVV10.", "zero_point_term_to_add_eV": {"r²SCAN+rVV10": -0.13}}, {"quantity": "desorption energy of what leaves", "definition": "The energy of the products apart less that of the path's end. It includes the surface's relaxation afterwards, and no barrier to it was searched for.", "eV": {"r²SCAN+rVV10": 0.02, "CCSD(T) on a cluster": 0.01, "HSE06-D3(BJ)": 0.01, "rev-vdW-DF2": 0.03, "RPBE": -0.02, "ωB97M-V on a cluster": -0.03}, "agreement": "The slab's 3 methods with dispersion agree on the sign, and span 0.02 eV.", "zero_point_term_to_add_eV": {"r²SCAN+rVV10": -0.01}}], "rate_constants": {"about": "log₁₀ of rates in s⁻¹ over one saddle at one site, by harmonic transition-state theory. Each takes its method's energies, and r²SCAN+rVV10's quantum vibrations of the atoms that the zero-point terms cover, with those under 50 cm⁻¹ raised to that. The spread is that of the methods with dispersion. It isn't the whole error, since tunnelling, other paths, anharmonic motion and the other atoms' entropy are left out. None is given where a barrier is too low for the theory, or from a molecule that the method binds by under 3kT. They haven't been checked against measurements, and aren't rates of growth or etching.", "tables": [{"of": "From the gas over the saddle. It's for a free site and an ideal gas at 1 Torr, and holds while adsorbed molecules mostly desorb again. None is given where they would mostly fill the site.", "rates": [{"celsius": 25, "log10_per_second": {"r²SCAN+rVV10": -3.9, "CCSD(T) on a cluster": -9.3, "HSE06-D3(BJ)": -6.0, "rev-vdW-DF2": -4.2, "RPBE": -10.1, "ωB97M-V on a cluster": -8.5}, "spread_in_decades": 5.4}, {"celsius": 250, "log10_per_second": {"r²SCAN+rVV10": -0.5, "CCSD(T) on a cluster": -3.6, "HSE06-D3(BJ)": -1.7, "rev-vdW-DF2": -0.6, "RPBE": -4.0, "ωB97M-V on a cluster": -3.1}, "spread_in_decades": 3.1}, {"celsius": 600, "log10_per_second": {"r²SCAN+rVV10": 1.6, "CCSD(T) on a cluster": -0.3, "HSE06-D3(BJ)": 0.8, "rev-vdW-DF2": 1.5, "RPBE": -0.6, "ωB97M-V on a cluster": 0.0}, "spread_in_decades": 1.9}]}, {"of": "From the path's start over the saddle. The molecule can desorb instead, so this doesn't rank gases by how readily they react.", "rates": [{"celsius": 25, "log10_per_second": {"r²SCAN+rVV10": 1.6, "CCSD(T) on a cluster": -3.5, "HSE06-D3(BJ)": -1.0, "rev-vdW-DF2": 1.2, "RPBE": null, "ωB97M-V on a cluster": -3.2}, "spread_in_decades": 5.1}, {"celsius": 250, "log10_per_second": {"r²SCAN+rVV10": 6.4, "CCSD(T) on a cluster": 3.4, "HSE06-D3(BJ)": 4.9, "rev-vdW-DF2": 6.1, "RPBE": null, "ωB97M-V on a cluster": 3.6}, "spread_in_decades": 3.0}, {"celsius": 600, "log10_per_second": {"r²SCAN+rVV10": null, "CCSD(T) on a cluster": null, "HSE06-D3(BJ)": 8.1, "rev-vdW-DF2": null, "RPBE": null, "ωB97M-V on a cluster": null}}]}]}, "notes": ["A separate search over sites and conformers found no product of this equation alone that lies more than 0.05 eV below this path's."], "states": {"about": "All of these are r²SCAN+rVV10's, unless a key names another method. An atom's number is its place in the cell, and a bonded neighbour is any atom within about 1.3 times the sum of the covalent radii, which at a saddle can be a mere contact. Energies count from the surface before the step, with any arriving gas far away. An imaginary wavenumber is from DFT's curvature along a direction that the optimiser's model gave, so its size is a lower limit. Stiff vibrations are the harmonic ones above 1300 cm⁻¹, of the atoms around the reacting bonds alone. Bader's charges are left out where their basins were doubtful, and on a slab with covalent bonds between like atoms, where their signs can mislead. Löwdin's are on another scale, and are too positive by the electrons that their orbitals miss, as their mean shows. Atoms' moments are Hirshfeld's. A slab's gap and edges are those of the whole thin slab at its k-points, surface states and underside included, so they aren't the material's own. Those points omit Γ, so they can overstate even the slab's gap, and serve only to compare states. Where a molecule has no bound empty level, its LUMO is a state of its box. The dipole is the whole cell's, and is positive where its positive end is on top.", "in_order": [{"state": "the surface before the step", "is": "a minimum", "bonded_neighbours_Å": {"Si46": "Si45 2.32, Si43 2.32, Si37 2.33"}, "loewdin_charges_e": {"Si46": 0.08, "mean of all atoms": 0.05}, "moments_muB": {"cell": 1.0, "Si46": 0.6}, "gap_eV": {"r²SCAN+rVV10": 1.18, "HSE06-D3(BJ)": 1.57}, "band_edges_from_the_vacuum_eV": {"r²SCAN+rVV10": {"highest_filled": -6.63, "lowest_empty": -5.45}, "HSE06-D3(BJ)": {"highest_filled": -6.97, "lowest_empty": -5.4}}, "dipole_e_Å": -1.08}, {"state": "the arriving gas", "is": "a molecule of HCl", "lengths_Å": {"Cl72–H73": 1.28}, "stiff_vibrations_per_cm": [2973], "bonded_neighbours_Å": {"Cl72": "H73 1.28", "H73": "Cl72 1.28"}, "loewdin_charges_e": {"Cl72": -0.19, "H73": 0.28, "mean of all atoms": 0.05}, "homo_lumo_gap_eV": {"r²SCAN+rVV10": 7.77, "HSE06-D3(BJ)": 8.29}}, {"state": "the path's start", "is": "a minimum", "energy_eV": -0.24, "lengths_Å": {"Si46–Cl72": 3.39, "Cl72–H73": 1.28}, "stiff_vibrations_per_cm": [2897], "bonded_neighbours_Å": {"Si46": "Si45 2.32, Si37 2.32, Si43 2.32", "Cl72": "H73 1.28", "H73": "Cl72 1.28"}, "loewdin_charges_e": {"Si46": 0.08, "Cl72": -0.16, "H73": 0.28, "mean of all atoms": 0.05}, "moments_muB": {"cell": 1.0, "Si46": 0.56}, "gap_eV": {"r²SCAN+rVV10": 1.09, "HSE06-D3(BJ)": 1.43}, "dipole_e_Å": -1.03}, {"state": "the saddle", "is": "a saddle", "energy_eV": 0.56, "lengths_Å": {"Si46–Cl72": 2.2, "Cl72–H73": 1.71}, "angles_deg": {"H73–Cl72–Si46": 179}, "imaginary_wavenumber_per_cm": 669, "bonded_neighbours_Å": {"Si46": "Cl72 2.20, Si37 2.34, Si45 2.34, Si43 2.34", "Cl72": "Si46 2.20", "H73": "none"}, "loewdin_charges_e": {"Si46": 0.29, "Cl72": -0.15, "H73": 0.07, "mean of all atoms": 0.05}, "moments_muB": {"cell": 1.0, "H73": 0.55, "Si46": 0.18, "Cl72": 0.14}, "gap_eV": {"r²SCAN+rVV10": 1.29, "HSE06-D3(BJ)": 1.65}, "dipole_e_Å": -1.06}, {"state": "the path's end", "is": "a minimum", "energy_eV": 0.35, "lengths_Å": {"Si46–Cl72": 2.06, "Cl72–H73": 2.94}, "bonded_neighbours_Å": {"Si46": "Cl72 2.06, Si45 2.34, Si37 2.34, Si43 2.34", "Cl72": "Si46 2.06", "H73": "none"}, "loewdin_charges_e": {"Si46": 0.4, "Cl72": -0.18, "H73": 0.01, "mean of all atoms": 0.05}, "moments_muB": {"cell": 1.0, "H73": 0.96}, "gap_eV": {"r²SCAN+rVV10": 1.3, "HSE06-D3(BJ)": 1.73}, "dipole_e_Å": -1.13}, {"state": "the surface after the step", "is": "a minimum", "lengths_Å": {"Si46–Cl72": 2.06}, "bonded_neighbours_Å": {"Si46": "Cl72 2.06, Si45 2.34, Si37 2.34, Si43 2.34", "Cl72": "Si46 2.06"}, "loewdin_charges_e": {"Si46": 0.4, "Cl72": -0.18, "mean of all atoms": 0.05}, "gap_eV": {"r²SCAN+rVV10": 1.3, "HSE06-D3(BJ)": 1.73}, "band_edges_from_the_vacuum_eV": {"r²SCAN+rVV10": {"highest_filled": -6.69, "lowest_empty": -5.39}, "HSE06-D3(BJ)": {"highest_filled": -7.06, "lowest_empty": -5.33}}, "dipole_e_Å": -1.13}, {"state": "the leaving gas", "is": "an atom of H", "bonded_neighbours_Å": {"H73": "none"}, "loewdin_charges_e": {"H73": 0.0, "mean of all atoms": 0.0}, "moments_muB": {"molecule": 1.0, "H73": 1.0}}]}, "structures": {"about": "Positions in Å of the reacting groups and the atoms that hold them, with the vacuum along +z. The minima and saddles are r²SCAN+rVV10's. The slab is periodic in its plane, so two bonded atoms may be printed a cell apart.", "the path's start": "Si37 5.76 5.54 13.78; Si43 1.93 5.55 13.78; Si45 3.85 2.22 13.77; Si46 3.84 4.43 14.49; Cl72 4.09 5.45 17.71; H73 4.71 6.55 17.44", "the saddle": "Si37 5.77 5.55 13.77; Si43 1.92 5.55 13.77; Si45 3.84 2.22 13.77; Si46 3.84 4.44 14.50; Cl72 3.84 4.44 16.70; H73 3.84 4.46 18.41", "the path's end": "Si37 5.76 5.55 13.77; Si43 1.92 5.55 13.77; Si45 3.84 2.22 13.77; Si46 3.84 4.44 14.52; Cl72 3.84 4.44 16.58; H73 4.28 4.61 19.49"}, "run_times": ["r²SCAN+rVV10 relaxation, with the learned potential PET-MAD choosing the steps, 9 runs (71 to 73 atoms): 47 to 583 s each on 16 vCPUs (AMD EPYC, Intel Xeon).", "r²SCAN+rVV10 single point, with a search for lower electronic states, 12 runs (71 to 73 atoms): 80 to 299 s each on 16 vCPUs (AMD EPYC, Intel Xeon, Intel Xeon 6975P-C).", "search for the step's paths with the learned potential PET-MAD and D3(BJ) (73 atoms): 1,139 s on 16 vCPUs (AMD EPYC).", "starts for a second search with the learned potential PET-MAD and D3(BJ) (73 atoms): 125 s on 8 vCPUs (Intel Xeon).", "searches for saddles and their ends with a learned potential, and not DFT (73 atoms): 7 s on one shared H100.", "single points on a second search's paths with the learned potential PET-MAD and D3(BJ) (73 atoms): 54 s on 4 vCPUs (AMD EPYC).", "r²SCAN+rVV10 relaxation of a molecule in the DFT code, with the learned potential PET-MAD choosing the steps, 2 runs (1 to 2 atoms): 14 to 28 s each on 8 vCPUs (AMD EPYC).", "r²SCAN+rVV10 single point of a molecule in the DFT code, with a search for lower electronic states, 2 runs (1 to 2 atoms): 14 to 33 s each on 8 vCPUs (AMD EPYC).", "r²SCAN+rVV10 search for saddles and their ends in the DFT code, with the learned potential PET-MAD choosing the steps (73 atoms): 1,153 s on 16 vCPUs (Intel Xeon).", "search for the lowest product with the learned potential PET-MAD and D3(BJ) (73 atoms): 95 s on 16 vCPUs (AMD EPYC).", "first guesses at the step's saddles with the learned potential PET-MAD and D3(BJ) (73 atoms): 213 s on 16 vCPUs (AMD EPYC).", "relaxations with a learned potential, and not DFT (72 atoms): 7 s on one shared H100.", "checks of the proposed structures with the learned potential PET-MAD and D3(BJ) (73 atoms): 27 s on 8 vCPUs (Intel Xeon).", "rev-vdW-DF2 single point of a molecule in the DFT code, with a search for lower electronic states, 2 runs (1 to 2 atoms): 11 to 14 s each on 8 vCPUs (AMD EPYC).", "RPBE single point of a molecule in the DFT code, with a search for lower electronic states, 2 runs (1 to 2 atoms): 6 to 9 s each on 8 vCPUs (AMD EPYC).", "HSE06-D3(BJ) single point of a molecule in the DFT code, with a search for lower electronic states, 2 runs (1 to 2 atoms): 10 to 11 s each on 8 vCPUs (AMD EPYC).", "rev-vdW-DF2 single point, with a search for lower electronic states (71 atoms): 54 s on 16 vCPUs (AMD EPYC).", "RPBE single point, with a search for lower electronic states (71 atoms): 51 s on 16 vCPUs (AMD EPYC).", "HSE06-D3(BJ) single point, with a search for lower electronic states (71 atoms): 17 s on one H200.", "rev-vdW-DF2 single points on 4 structures in the DFT code, with a search for lower electronic states (73 atoms): 1,195 s on 16 vCPUs (Intel Xeon).", "RPBE single points on 4 structures in the DFT code, with a search for lower electronic states (73 atoms): 292 s on 16 vCPUs (Intel Xeon).", "HSE06-D3(BJ) single points on 4 structures in the DFT code, with a search for lower electronic states (73 atoms): 1,505 s on 16 vCPUs (AMD EPYC).", "r²SCAN+rVV10 force constants by finite differences in the DFT code, 5 runs (71 to 73 atoms): 248 to 2,723 s each on 16 vCPUs (AMD EPYC, AMD EPYC 9755, Intel Xeon).", "r²SCAN+rVV10 force constants by finite differences in the DFT code, 2 runs (1 to 2 atoms): 23 to 32 s each on 8 vCPUs (AMD EPYC).", "single points of a molecule or a capped cluster in HSE06-D3(BJ), ωB97M-V, r²SCAN+rVV10, in a triple-zeta basis, in the DFT code, 7 runs (1 to 15 atoms): 3 to 41 s each on 8 vCPUs (AMD EPYC, Intel Xeon).", "CCSD(T) of a molecule or a capped cluster in a triple-zeta basis, with MP2 in a quadruple-zeta one, in the DFT code, 7 runs (1 to 15 atoms): 3 to 454 s each on 8 vCPUs (AMD EPYC, Intel Xeon)."]}